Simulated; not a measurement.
{"formula": "SeAt", "space_group": "P-1", "property": "refractive index and optical absorption", "method": {"name": "r²SCAN+rVV10 by independent particles, moved to HSE06's gap, without excitons, local fields, phonons or spin–orbit coupling", "program": "dft", "known_error": "In our tests on 54 crystals with direct gaps over 1.2 eV, it missed the refractive index measured below the gap by 3% on average, while Abbe numbers were about a quarter too high, and absorption near the edge was often only half the measured."}, "notes": ["Local fields would lower the index and the absorption most for light polarised perpendicular to its layers. In our tests on four layered semiconductors, that index less the one within the layers was 0.2 to 0.6 too high, so a large birefringence may be half the real one, and a small one many times too small or of the wrong sign. If p, d or f levels of At form a band edge, spin–orbit coupling mixes them, which can shrink the spread between polarisations.", "The onsets share the error of HSE06's gap. In our tests on 150 semiconductors to which it gave 1 to 4 eV, HSE06 missed the measured gap by 0.3 eV on average, and was up to about 1 eV too narrow in ionic ones.", "Coordinates of k are in the reciprocal axes of the conventional cell.", "The remaining notes are on the crystal's structure and ground state.", "Nearly all the compounds of At from which the hull is built are copies of like elements' compounds, so a missing competing phase is likelier than usual.", "Spin–orbit coupling, left out unless a result names it, is strong in At. In our r²SCAN tests it raised four astatides' formation energies by 0.2 eV per At atom, lowered KAtF₄'s by as much, and narrowed the astatides' gaps by up to 0.9 eV."], "caution": "Some of these results are doubtful; see the notes after them.", "values": {"refractive_index_at_long_wavelengths": 3.23, "electronic_permittivity": 10.4, "refractive_index_at_589_nm": 3.29, "refractive_index_at_589_nm_by_polarisation": {"at 21° from c": 3.06, "at 42° from a": 2.82, "at 11° from b": 4.4}, "birefringence_at_long_wavelengths": 1.537, "birefringence_at_589_nm": 1.582, "abbe_number": null, "onset_of_direct_absorption_at_1_per_μm_eV": 1.49, "onset_above_band_gap_eV": 0.18, "onset_of_direct_absorption_at_10_per_μm_eV": 1.52, "direct_absorption_at_589_nm_per_μm": 24, "efficiency_of_an_ideal_solar_cell_0.5_μm_thick_by_direct_absorption_percent": 27.3}, "structure": {"cell": {"a": 4.603, "b": 6.436, "c": 6.609, "alpha": 94.46, "beta": 106.7, "gamma": 115.21}, "sites": [["Se", "2i", 0.2218, 0.4898, 0.1369], ["At", "1a", 0, 0, 0], ["At", "1g", 0, 0.5, 0.5]], "relaxed_in": "r²SCAN+rVV10", "starting_structure": "a guess, made by putting other elements into another crystal's structure, with its cell estimated from like compounds, by learned potentials and a fit to DFT's volumes"}, "ground_state": {"method": "r²SCAN+rVV10", "program": "dft", "energy_above_hull_meV_per_atom": 26, "magnetic_order": "none"}, "notes_on_the_results": {"notes": ["Every transition is moved up by 0.35 eV, which makes the least direct gap 1.49 eV, as in HSE06. The band gap in HSE06 is 1.31 eV, and without phonons nothing is absorbed between the two.", "The transition across r²SCAN+rVV10's least direct gap, at the zone-boundary point k = (0.5, −0.5, 0), is allowed: its Kane energy 2|p|²/m is 7.62 eV, as a mean over polarisations.", "Some polarisation reaches 1 per μm at 1.49 eV, and at 1.93 eV all of them do, a spread of 0.44 eV. The first polarisation lies at 12° from c and the last at 35° from a, 86° apart.", "Up to 8 eV, the mean ε₂, smoothed by 0.1 eV, has peaks of 12 at 1.7 eV, 13 at 2.7 eV and 14 at 3.3 eV.", "Light of 589 nm lies above the direct gap, so the index there is the real part of a complex one, which we haven't tested and which can change fast with the wavelength. The mean index rises by 0.3800 from 656 to 486 nm, for an Abbe number of 6.0, which doesn't count, since the crystal absorbs at or near those wavelengths.", "Sunlight (AM1.5G) offers 35.6 mA/cm² above the band gap of 1.31 eV, of which a film 500 nm thick on a mirror, with no reflection at its front, absorbs 29.3 by direct transitions. With only the radiative loss of a perfect absorber with that gap, a film's efficiency would be 27.3%.", "Spin–orbit coupling, which is left out, widens the band gap by 0.09 eV, but hardly changes the least direct one.", "The remaining notes are on the crystal's structure and ground state.", "At its size, the gap in r²SCAN+rVV10 is typically 20 to 40% too narrow, by our tests, and can be under half the real one."]}, "run_times": {"this_property": ["HSE06 single point with band energies (4 atoms, 96 k-points, bands at 7 k-points): 45 s on 16 vCPUs (Intel Xeon).", "r²SCAN+rVV10 single point with independent-particle optics, 2 runs (4 atoms, 224 k-points): 48 s (1 k-point for the optics, 8 empty bands) and 31 min (29 empty bands, k·p interpolation between the k-points) on 4 vCPUs (Intel Xeon).", "Together these used 2.3 vCPU-hours."]}}